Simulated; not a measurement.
{"material": "amorphous Si₆₈B₃₂ oxynitride with 50% N", "family": "silicate glasses and oxynitrides", "design": {"base": "Si", "second": "B", "second_percent": 32, "third": null, "third_percent": 0, "fourth": null, "fourth_percent": 0, "nitrogen": 50}, "nominal_atomic_percent": {"B": 12.94, "N": 29.77, "O": 29.77, "Si": 27.51}, "method": "One cell of this glass, which learned potentials quenched from the melt and DFT then relaxed. One cell's values scatter about the glass's. Springs kept the hot anions from pairing. So fast a quench leaves more disorder than a real glass has, and the composition may really crystallise or unmix. VASP then calculated the cells in r²SCAN+rVV10 at one k-point, without spin. A learned potential proposes how the ions follow a strain or a field, and directions in which it slides are pinned. That can leave one cell's modulus a fifth too high. The moduli are Voigt's averages, an upper bound. Neighbours are counted within 1.32 times the cation's usual distance to its three nearest anions, and their means are over the cations. The mean bond length averages each kind of bond's median. The formation energy is from the elements' crystals and molecules, with no correction. The electrons' responses are plain r²SCAN's. The spectrum is of independent electrons on a finer mesh, with the empty bands raised by HSE06's shift. Tauc's line is fitted where α is 30,000 to 200,000 per cm, and no gap is given where it ends well below the cells' lowest transitions. The index is at 633 nm, from ε∞ in a finite field, with that spectrum's dispersion.", "check_against_measurements": {"summary": "Against measurements on dense films and bulk glasses of oxides and oxynitrides, this method's mean error, and its root-mean-square error in a change, were: density 1% low and 5% (45 cases); Young's modulus 18% low and 21% (29 cases); index 1% high and 3% (34 cases); dielectric constant κ 3% low and 37% (76 cases); Tauc gap 13% low and 23% (31 cases, and 1 with no value). Over amorphous materials of all sorts, they were 1% high and 2% for 50 bond lengths, and 1% high and 13% for 53 coordination numbers. No formation energy or thermal conductivity was compared.", "properties": {"density": {"bar": "met", "least_change_taken_as_resolved": "12%"}, "Young's modulus": {"bar": "missed, with an error in a change of 21% (23% among films), against a bar of 11% and 64% for predicting no change", "least_change_taken_as_resolved": "26%"}, "refractive index": {"bar": "missed, with an error in a change of 4.1% among films, against a bar of 3.5% and 19% for predicting no change", "least_change_taken_as_resolved": "7%"}, "dielectric constant κ": {"bar": "missed, with an error in a change of 37% (45% among films), against a bar of 15% and 90% for predicting no change", "least_change_taken_as_resolved": "57%"}, "Tauc gap": {"bar": "missed, with an error in a change of 23%, against a bar of 9% and 39% for predicting no change", "least_change_taken_as_resolved": "26%"}, "mean bond length": {"bar": "missed, with an error in a change of 2.7% among films, against a bar of 2% and 22% for predicting no change", "least_change_taken_as_resolved": "4%"}, "mean coordination number": {"bar": "missed, with an error in a change of 13% (15% among films), against a bar of 10% and 69% for predicting no change", "least_change_taken_as_resolved": "17%"}}}, "caution": "Some of these results are doubtful; see the notes after them.", "atoms_in_the_cell": {"B": 13, "N": 31, "O": 29, "Si": 28}, "density_g_per_cm3": 2.457, "youngs_modulus_gpa": 128.521, "mean_coordination": 3.659, "mean_bond_length_angstrom": 1.624, "formation_energy_ev_per_atom": -1.8, "static_dielectric_constant": 5.302, "refractive_index": 1.722, "tauc_gap_ev": 4.626, "bulk_modulus_gpa": 85.824, "shear_modulus_gpa": 51.391, "electronic_dielectric_constant": 2.903, "hse06_gap_between_levels_at_gamma_ev": 3.796, "failures": [], "structure_from_the_learned_potential": {"cubic_cell_side_angstrom": 10.74, "positions_angstrom": {"B": [[8.107, 2.652, 8.028], [3.908, 9.794, 1.802], [0.187, 9.484, 6.441], [4.694, 3.213, 0.504], [3.608, 4.24, 5.925], [2.218, 5.346, 7.557], [4.424, 5.543, 10.022], [6.341, 9.818, 10.609], [3.762, 10.499, 6.18], [6.874, 1.474, 6.59], [6.78, 1.212, 3.982], [0.689, 7.35, 7.494], [1.905, 8.985, 0.41]], "N": [[1.467, 10.359, 0.233], [7.892, 3.87, 8.785], [6.288, 8.342, 10.579], [7.509, 2.073, 0.046], [4.672, 9.011, 2.767], [1.642, 6.576, 8.222], [8.947, 7.735, 0.354], [6.93, 1.756, 7.956], [7.122, 1.4, 5.335], [5.663, 10.736, 9.736], [10.461, 5.795, 1.662], [1.094, 7.806, 0.098], [2.005, 4.515, 2.497], [5.416, 8.6, 8.001], [4.164, 4.528, 0.3], [7.291, 10.17, 0.916], [4.228, 9.336, 5.538], [3.121, 8.805, 1.093], [0.332, 1.131, 9.264], [3.577, 2.853, 6.477], [5.487, 5.773, 9.109], [1.218, 1.979, 1.367], [2.678, 2.169, 3.799], [0.15, 8.82, 5.117], [1.207, 2.205, 6.791], [7.683, 6.716, 8.692], [5.384, 0.706, 3.756], [9.992, 3.365, 0.047], [2.749, 5.272, 6.295], [3.512, 0.407, 1.848], [6.508, 8.755, 4.943]], "O": [[4.477, 0.281, 7.254], [7.442, 7.896, 2.544], [10.121, 5.807, 9.76], [5.117, 2.631, 10.079], [4.692, 2.704, 1.811], [2.817, 1.708, 9.046], [6.572, 6.052, 4.192], [7.956, 5.122, 0.246], [3.001, 9.916, 8.977], [9.589, 0.868, 1.052], [1.654, 5.231, 0.042], [2.258, 4.251, 8.488], [5.12, 6.761, 6.205], [2.665, 0.331, 5.657], [0.075, 3.528, 3.46], [9.306, 2.28, 7.551], [10.511, 6.695, 6.715], [0.312, 6.137, 4.257], [10.526, 8.42, 2.461], [8.74, 7.201, 4.782], [4.673, 4.42, 5.002], [0.627, 8.736, 7.523], [2.168, 8.042, 3.494], [6.719, 4.869, 6.678], [3.534, 6.636, 10.148], [3.721, 6.35, 2.136], [10.478, 0.007, 6.7], [7.619, 1.371, 2.868], [1.16, 10.494, 3.023]], "Si": [[8.287, 3.599, 10.435], [4.608, 10.04, 8.547], [6.275, 1.606, 9.607], [10.669, 1.39, 7.568], [5.389, 8.329, 6.271], [8.618, 6.397, 10.073], [10.272, 7.188, 5.202], [1.815, 0.421, 1.683], [0.847, 9.008, 3.574], [1.931, 6.68, 9.853], [10.454, 7.478, 1.156], [5.769, 5.476, 5.472], [1.939, 0.378, 9.488], [7.323, 7.498, 4.101], [3.422, 7.863, 2.49], [7.563, 8.462, 1.052], [2.453, 1.942, 5.55], [4.158, 1.575, 2.902], [10.646, 1.767, 0.178], [1.482, 2.925, 2.797], [2.495, 2.795, 7.832], [2.977, 5.166, 1.328], [5.251, 9.732, 4.185], [6.909, 5.184, 8.258], [7.978, 0.944, 1.315], [10.736, 4.886, 0.228], [6.124, 7.452, 9.111], [0.457, 5.107, 3.059]]}}, "structure_relaxed_by_dft": {"cubic_cell_side_angstrom": 10.725, "positions_angstrom": {"B": [[8.086, 2.648, 8.006], [3.926, 9.797, 1.778], [0.193, 9.485, 6.432], [4.686, 3.206, 0.527], [3.595, 4.258, 5.897], [2.249, 5.362, 7.531], [4.413, 5.513, 10.002], [6.32, 9.793, 10.59], [3.736, 10.467, 6.171], [6.829, 1.427, 6.603], [6.771, 1.199, 4.005], [0.699, 7.353, 7.501], [1.918, 8.981, 0.398]], "N": [[1.467, 10.352, 0.231], [7.873, 3.855, 8.773], [6.267, 8.314, 10.569], [7.489, 2.07, 0.055], [4.683, 9.009, 2.753], [1.667, 6.583, 8.212], [8.93, 7.729, 0.336], [6.909, 1.748, 7.962], [7.128, 1.368, 5.351], [5.64, 10.709, 9.723], [10.443, 5.797, 1.656], [1.1, 7.8, 0.111], [1.985, 4.51, 2.48], [5.391, 8.574, 7.993], [4.166, 4.516, 0.314], [7.273, 10.15, 0.911], [4.203, 9.3, 5.537], [3.146, 8.801, 1.06], [0.324, 1.13, 9.247], [3.582, 2.865, 6.455], [5.466, 5.741, 9.082], [1.212, 1.985, 1.364], [2.662, 2.171, 3.796], [0.172, 8.809, 5.116], [1.215, 2.218, 6.794], [7.656, 6.699, 8.66], [5.37, 0.705, 3.777], [9.973, 3.359, 0.044], [2.747, 5.299, 6.256], [3.516, 0.421, 1.842], [6.488, 8.727, 4.934]], "O": [[4.461, 0.272, 7.239], [7.451, 7.884, 2.542], [10.11, 5.802, 9.734], [5.086, 2.605, 10.088], [4.702, 2.719, 1.84], [2.808, 1.708, 9.03], [6.6, 6.024, 4.179], [7.943, 5.124, 0.238], [2.978, 9.892, 8.959], [9.569, 0.859, 1.053], [1.649, 5.218, 0.037], [2.333, 4.269, 8.479], [5.169, 6.73, 6.207], [2.646, 0.329, 5.644], [0.057, 3.529, 3.459], [9.283, 2.275, 7.531], [10.5, 6.689, 6.729], [0.307, 6.13, 4.254], [10.495, 8.426, 2.459], [8.734, 7.206, 4.81], [4.659, 4.428, 4.958], [0.624, 8.741, 7.526], [2.164, 8.049, 3.459], [6.71, 4.81, 6.656], [3.539, 6.619, 10.151], [3.724, 6.344, 2.154], [10.465, 0.024, 6.674], [7.603, 1.356, 2.873], [1.157, 10.498, 3.023]], "Si": [[8.269, 3.593, 10.421], [4.585, 10.018, 8.535], [6.251, 1.597, 9.602], [10.649, 1.404, 7.551], [5.374, 8.306, 6.265], [8.604, 6.396, 10.036], [10.271, 7.18, 5.213], [1.819, 0.431, 1.68], [0.843, 9.01, 3.567], [1.938, 6.674, 9.848], [10.434, 7.481, 1.151], [5.783, 5.443, 5.448], [1.924, 0.381, 9.472], [7.327, 7.486, 4.098], [3.431, 7.87, 2.465], [7.55, 8.446, 1.045], [2.452, 1.947, 5.542], [4.154, 1.576, 2.909], [10.628, 1.758, 0.178], [1.466, 2.924, 2.796], [2.514, 2.805, 7.822], [2.984, 5.163, 1.335], [5.233, 9.714, 4.19], [6.89, 5.155, 8.238], [7.959, 0.94, 1.322], [10.712, 4.881, 0.225], [6.097, 7.423, 9.099], [0.444, 5.105, 3.052]]}}, "notes_on_the_results": {"known_limit": "Over the 6 cells of amorphous Si₆₈B₃₂ oxynitride with 50% N, 14 of the 78 B atoms have only two neighbours. The learned potential's fast quench often leaves such atoms, so boron's coordination here, and the properties that depend on it, needn't be a real glass's. "}, "run_times": ["melt and quench on the learned potential PET-MAD-S 1.6, 6 runs (99 to 104 atoms): 7,126 to 8,807 s each on 4 vCPUs (AMD EPYC).", "r²SCAN+rVV10 relaxation in VASP, 6 runs (99 to 104 atoms): 191 to 1,734 s each on 16 vCPUs (AMD EPYC, Intel Xeon).", "r²SCAN response to a field in VASP, 3 runs (99 to 101 atoms): 464 to 1,180 s each on 16 vCPUs (AMD EPYC, Intel Xeon).", "r²SCAN response to a field in VASP (again, by damped steps, as the Born charges had missed their sum rule) (99 atoms): 1,432 s on 16 vCPUs (AMD EPYC).", "r²SCAN+rVV10 force constants in VASP, 3 runs (99 to 101 atoms): 329 to 557 s each on 16 vCPUs (AMD EPYC, Intel Xeon).", "r²SCAN+rVV10 elastic constants in VASP, 6 runs (99 to 104 atoms): 502 to 5,782 s each on 16 vCPUs (Intel Xeon).", "HSE06 levels in VASP, 4 runs (99 to 104 atoms): 74 to 1,548 s each on 16 vCPUs (AMD EPYC, Intel Xeon).", "r²SCAN optical spectrum in VASP, 4 runs (99 to 104 atoms): 356 to 651 s each on 16 vCPUs (AMD EPYC, Intel Xeon).", "r²SCAN response to a field in VASP, with no result: 140 s on 16 vCPUs (AMD EPYC)."]}